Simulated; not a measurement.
{"formula": "BaLaCuTeSe2", "space_group": "Cmcm", "property": "electric field gradients and quadrupole couplings", "method": {"name": "r²SCAN+rVV10", "program": "dft", "known_error": "In our tests on 74 crystals, 83 quadrupole couplings of various elements lay typically 10% from the measured ones, and within 25% four times in five, though small ones can be far off."}, "notes": ["The gradients are for atoms at rest. Vzz is the tensor's principal value of largest size. A coupling is the size of eQVzz/h, for the isotope's tabulated quadrupole moment Q (Stone, IAEA, INDC(NDS)-0833, 2021).", "Spin–orbit coupling is left out, which can move the gradients at and beside Te. In our tests it moved some heavy elements' by next to nothing, and Bi's in Bi₂Se₃ by over half.", "The remaining notes are on the crystal's structure and ground state.", "r²SCAN+rVV10 puts Cu's and Ag's filled d levels too high, so such a compound's gap is typically 0.6 to 1.1 eV too narrow, and can close."], "caution": "Some of these results are doubtful; see the notes after them.", "structure": {"cell": {"a": 4.337, "b": 14.332, "c": 11.715}, "sites": [["Ba", "4c", 0, 0.2323, 0.25], ["La", "4a", 0, 0, 0], ["Cu", "4c", 0, 0.5278, 0.25], ["Te", "4c", 0, 0.9188, 0.25], ["Se", "8f", 0, 0.3701, 0.5797]], "relaxed_in": "r²SCAN+rVV10", "starting_structure": "a calculated one from the Open Quantum Materials Database"}, "values": {"sites": {"Ba": {"Vzz_1e21_V_per_m2": -4.92, "asymmetry": 0.54, "isotope": "137Ba", "quadrupole_coupling_size_MHz": 28.1, "highest_NQR_line_MHz": 14.7}, "La": {"Vzz_1e21_V_per_m2": 3.74, "asymmetry": 0.77, "isotope": "139La", "quadrupole_coupling_size_MHz": 18.6, "highest_NQR_line_MHz": 3.74}, "Cu": {"Vzz_1e21_V_per_m2": -1.25, "asymmetry": 0.84, "Vzz_axis": "along c", "isotope": "63Cu", "quadrupole_coupling_size_MHz": 6.64, "highest_NQR_line_MHz": 3.69}, "Te": {"Vzz_1e21_V_per_m2": -13.9, "asymmetry": 0.65}, "Se": {"Vzz_1e21_V_per_m2": 11.2, "asymmetry": 0.04}}}, "ground_state": {"method": "r²SCAN+rVV10", "program": "dft", "energy_above_hull_meV_per_atom": 27, "magnetic_order": "none"}, "notes_on_the_results": {"notes": ["By Löwdin's projections, Cu's d orbitals hold 9.81 electrons, and dxy + dx²−y² − (dxz + dyz)/2 − dz² is +0.01, with z along the axis of Vzz. These counts move charge from anions to cations, so they compare only between sites with like neighbours, and to about 0.03 electron. A positive imbalance makes Vzz more positive, but uneven p orbitals, which aren't counted, often outweigh it.", "Where the asymmetry is near 1, Vzz's sign and axis say little."]}, "run_times": {"this_property": ["r²SCAN+rVV10 single point with electric field gradients (12 atoms, 108 k-points): 36 s on 4 vCPUs (AMD EPYC).", "r²SCAN+rVV10 single point (12 atoms, 108 k-points): 45 s on 4 vCPUs (AMD EPYC).", "Together these used 5.4 vCPU-minutes."]}}